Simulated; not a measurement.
{"formula": "WRh5Pt2", "space_group": "I4/mmm", "property": "optical response and colour of a metal", "method": {"name": "r²SCAN", "program": "dft", "known_error": "In our tests on 21 metals, its reflectance near 633 nm missed the measured one by 4 percentage points in the median, but by 19 to 28 in copper, TiN and AuAl₂, and in an earlier test by 38 in VN."}, "notes": ["The spectrum is that of independent particles, without local fields or spin–orbit coupling. The free electrons' damping isn't calculated, but taken as 0.1 eV. The transitions between bands are smeared by 0.1 eV, and their lifetimes, which would smooth peaks and dips, are left out.", "A reflectance is a flat surface's at normal incidence, and the colour is that of its mirror reflection in daylight. They and ε are means over polarisations. The film is free-standing and has that mean ε, and the sunlight is AM1.5G. The sphere is far smaller than the wavelength, and a value for a range is a mean over photon energy.", "The lowest plasmon is taken as the first energy at which ε₁ rises through zero with an ε₂ under 2, or under 5 if that zero is sharp."], "structure": {"cell": {"a": 3.848, "c": 15.469}, "sites": [["W", "2a", 0, 0, 0], ["Rh", "2b", 0, 0, 0.5], ["Rh", "8g", 0, 0.5, 0.1188], ["Pt", "4e", 0, 0, 0.2545]], "relaxed_in": "r²SCAN", "starting_structure": "a guess, made by putting other elements into another crystal's structure, and relaxing or resizing it with learned potentials"}, "values": {"unscreened_plasma_energy_of_free_electrons_eV": 5.35, "least_unscreened_plasma_energy_over_polarisations_eV": 4.15, "polarisation_of_plasmon_and_onset": "across c", "lowest_plasmon_eV": null, "interband_onset_eV": null, "reflectance_percent": {"450 nm": 69, "550 nm": 72, "633 nm": 73, "650 nm": 73}, "permittivity_at_633_nm": {"ε1": -20, "ε2": 40}, "interband_ε2": {"0.5 eV": 170, "0.75 eV": 125, "1 eV": 83, "1.25 eV": 70, "1.5 eV": 61, "2 eV": 38, "3 eV": 22, "5 eV": 6.5}, "plasmonic_quality_−ε1/ε2_at_633_nm": 0.49, "colour_CIELAB": {"L*": 88, "a*": -1, "b*": 2, "C*": 2}, "sunlight_absorbed_by_an_opaque_piece_percent": 25, "daylight_through_a_10_nm_film_percent": 9, "width_of_hyperbolic_range_eV": 0.0, "absorption_of_a_small_sphere_in_water_um2_per_um3": {"400 to 700 nm": 7.6, "700 to 1350 nm": 2.0}, "mean_interband_ε2_from_800_to_2500_nm": 96}, "ground_state": {"method": "r²SCAN", "program": "dft", "energy_above_hull_meV_per_atom": 0, "magnetic_order": "none"}, "notes_on_the_results": {"notes": ["The free electrons' plasma energy is 5.35 eV (5.9 across c and 4.2 along c). The plasmon is given for light polarised across c, where the crystal conducts best. That polarisation's ε₁ first rises through zero at 9.31 eV, but with an ε₂ of 2.1 that is too damped to count as a plasmon. With such a loss a zero counts only if its width is under a fifth of its energy, and this one's width is 2.16 eV. That polarisation has no plasmon up to 24 eV.", "For light polarised across c, the ε₂ of the transitions between bands is already over 1 at 0.3 eV, the lowest energy that is looked at, so no onset is given.", "The absorption of a small sphere of it in water has no strong, clear peak between 0.5 and 5 eV, but rises to 62 μm² per μm³ by 5 eV. The sphere's plasmon needs ε₁ near −3.5 and a small ε₂.", "From 0.37 eV to 0.74 eV, ε₁ is negative for one polarisation and positive for another. But to count as hyperbolic it has to be larger in size than ε₂ in both, and no such range is 0.05 eV wide. Within that stretch it comes nearest at 0.51 eV, where ε is −97 + 207i across c and 52 + 155i along c."]}, "run_times": {"this_property": ["r²SCAN single point with independent-particle optics (8 atoms, 512 k-points, 76 empty bands, k·p interpolation between the k-points): 17 min on 4 vCPUs (AMD EPYC)."]}}